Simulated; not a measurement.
{"formula": "CaFe12B6", "space_group": "R-3m", "property": "magnetic ground state among collinear orders", "method": {"name": "r²SCAN", "program": "dft", "known_error": "On metals of V to Ni other than oxides and halides in our tests, it told rightly whether a magnet has a net moment or is an antiferromagnet in 82 of 96, made strong magnets' net moments 14% too large on average, and gave moments to 13 of 22 that have no magnetic order. Its competing phases and elements may have used any of our builds. Put on one zero, their energies agreed within 0.13 meV per atom in nine of ten, but about one magnetic run in fifty ended in another state."}, "notes": ["The moments are spins alone, and a site's is that within a sphere whose radius is about 0.4 of its atom's shortest bond.", "A label such as Fe1 counts that element's sites, in the structure's order.", "Moments that are too large can reverse the polarisation's sign, as they do in iron.", "r²SCAN puts the magnetic metals Cr, Fe and Co too low in energy beside many of their compounds, so one that has been made can seem unstable, most of all where that element is among its competing phases.", "In our tests r²SCAN made most magnetic metals' net moments too large, a few by over half. A weak moment can be several times too large, and even a large one may not be real."], "caution": "Some of these results are doubtful; see the notes after them.", "values": {"magnetic_order": "ferromagnetic", "kind_of_order_is_decided_in_this_method": true, "net_moment_μB_per_formula_unit": 26.53, "magnetisation_T": 1.54, "site_moments_μB": {"Ca": -0.1, "Fe1": 2.01, "Fe2": 2.64, "B": -0.2}, "spin_polarisation_at_fermi_level_percent": -31, "list_of_orders": [{"order": "parallel spins", "energy_meV_per_magnetic_atom": 0}, {"order": "spins opposed in none of the Fe1–Fe1 pairs at 2.44 Å, none of the Fe1–Fe2 pairs at 2.50 Å, none of the Fe2–Fe2 pairs at 2.56 Å and all of the Fe1–Fe1 pairs at 2.56 Å", "energy_meV_per_magnetic_atom": 159}, {"order": "spins opposed in all of the Fe1–Fe1 pairs at 2.44 Å, half of the Fe1–Fe2 pairs at 2.50 Å, all of the Fe2–Fe2 pairs at 2.56 Å and none of the Fe1–Fe1 pairs at 2.56 Å", "energy_meV_per_magnetic_atom": 181}]}, "structure": {"cell": {"a": 9.671, "c": 7.417}, "sites": [["Ca", "3a", 0, 0, 0], ["Fe", "18g", 0.3739, 0, 0.5], ["Fe", "18h", 0.0892, 0.9108, 0.3599], ["B", "18h", 0.1529, 0.8471, 0.611]], "relaxed_in": "r²SCAN", "starting_structure": "a guess, made by putting other elements into another crystal's structure, and relaxing or resizing it with learned potentials"}, "ground_state": {"method": "r²SCAN", "program": "dft", "energy_above_hull_meV_per_atom": 92}, "notes_on_the_results": {"notes": ["By their coarse meshes of k-points, the list's energies can be several meV off.", "The polarisation is averaged over about 0.1 eV, and is negative since it favours the minority spin.", "This is the lowest state found from 15 collinear starts. The list's distances and energies, per Fe, are from rougher runs with fewer k-points, on the structure relaxed from parallel spins. With the two compared states relaxed and with the full k-points, the best other state (spins opposed in none of the Fe1–Fe1 pairs at 2.44 Å, all of Fe1–Fe2 at 2.50 Å, none of Fe2–Fe2 at 2.56 Å and all of Fe1–Fe1 at 2.56 Å) lies 128 meV per Fe higher. The list leaves out further states, from +185 up.", "The best other state, which lay at +194 meV per Fe in the rougher runs, has relaxed into a structure that differs from the ground state's by a strain of up to 3.8% and shifts of up to 0.16 Å. A start with parallel spins that is relaxed from there reaches no clearly lower form."]}}